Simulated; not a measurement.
{"material": "amorphous As₂₈Ga₁₂Ge₁₁Se₄₉", "nominal_atomic_percent": {"As": 28.0, "Ga": 12.0, "Ge": 11.0, "Se": 49.0}, "how_its_cells_were_made": "A learned potential (a NEP) cooled 6 melts of about 100 atoms (starting temperature 1200 K) at 0.7 K/ps, under 0.3 GPa, and another, PET-MAD, annealed them. VASP, in r²SCAN+rVV10 without spin, then relaxed each glass's atoms and volume at 0 K. The melts were cooled under a load, which was chosen to bring six trial glasses near their measured densities. So fast a quench leaves more disorder than a real glass has, and the composition may really crystallise or unmix.", "cell": "Number 6 of 6. One cell's values scatter about the glass's.", "atoms_in_the_cell": {"As": 28, "Ga": 12, "Ge": 11, "Se": 49}, "structure": {"method": "A learned potential's quench, last relaxed in r²SCAN+rVV10 by our DFT code.", "cubic_cell_side_angstrom": 13.966, "positions_angstrom": {"As": [[12.12, 13.85, 8.39], [0.32, 3.87, 10.15], [0.48, 11.92, 9.95], [1.87, 4.46, 0.89], [3.91, 10.6, 6.51], [3.09, 4.81, 3.0], [1.96, 6.91, 3.49], [2.15, 5.38, 7.0], [3.9, 10.87, 3.98], [13.84, 6.09, 6.55], [4.45, 11.07, 0.82], [5.26, 8.75, 0.67], [1.61, 7.91, 10.25], [1.96, 5.57, 9.46], [8.1, 11.59, 11.13], [10.48, 0.64, 11.53], [1.63, 12.02, 3.86], [5.88, 11.69, 9.98], [12.41, 12.43, 3.86], [4.0, 4.5, 10.53], [13.17, 0.39, 6.2], [13.46, 4.89, 12.21], [2.32, 2.68, 11.04], [2.9, 1.71, 8.81], [6.39, 12.32, 13.87], [3.03, 10.69, 12.79], [9.18, 13.96, 13.59], [10.31, 9.5, 1.56]], "Ga": [[12.17, 2.18, 1.28], [9.82, 4.34, 13.27], [13.0, 9.13, 4.76], [5.55, 6.76, 4.45], [13.51, 12.76, 0.24], [3.83, 0.18, 6.06], [8.5, 2.89, 2.47], [8.22, 3.48, 5.54], [7.15, 9.01, 2.23], [12.47, 9.3, 12.53], [9.39, 4.0, 9.1], [1.23, 1.25, 1.28]], "Ge": [[4.89, 9.86, 11.37], [0.98, 6.84, 12.43], [9.65, 6.87, 4.02], [7.22, 1.52, 13.47], [11.69, 6.16, 10.99], [1.65, 2.87, 7.0], [13.76, 5.45, 4.09], [5.23, 13.21, 11.82], [8.32, 9.66, 7.82], [7.57, 6.67, 7.8], [5.97, 12.11, 6.43]], "Se": [[7.52, 5.38, 9.73], [7.03, 2.03, 4.09], [11.12, 0.24, 4.95], [13.78, 1.96, 3.02], [13.45, 1.13, 13.42], [0.77, 9.89, 3.22], [11.63, 12.13, 1.57], [13.92, 8.43, 6.86], [9.27, 9.87, 9.97], [7.59, 3.79, 0.35], [5.28, 5.55, 2.43], [6.66, 8.95, 12.68], [3.15, 2.44, 0.57], [4.05, 7.87, 10.32], [2.41, 12.39, 6.98], [0.05, 8.29, 0.08], [8.51, 10.97, 2.13], [6.71, 8.8, 4.55], [12.46, 8.31, 10.35], [6.21, 8.6, 8.09], [5.92, 1.51, 11.46], [13.0, 11.7, 12.05], [11.22, 10.68, 4.97], [3.32, 7.45, 5.3], [12.22, 7.26, 3.41], [1.73, 12.8, 1.4], [9.44, 2.84, 11.34], [4.7, 3.33, 8.53], [13.23, 2.73, 6.73], [11.6, 4.42, 0.83], [2.77, 2.04, 5.07], [8.91, 13.58, 9.99], [10.24, 9.87, 13.18], [9.89, 4.31, 3.92], [9.13, 2.36, 7.43], [3.01, 5.92, 13.33], [9.64, 7.75, 7.26], [6.53, 5.25, 6.16], [11.45, 5.15, 8.86], [9.78, 6.5, 12.31], [5.98, 0.37, 1.18], [5.81, 0.28, 7.42], [5.18, 12.93, 4.2], [8.3, 11.64, 6.53], [8.89, 7.34, 1.62], [9.99, 1.03, 1.7], [12.64, 11.48, 8.4], [2.84, 12.95, 11.99], [0.18, 0.32, 9.68]]}}, "density": {"method": "The volume that VASP's r²SCAN+rVV10 gave after the learned potential's quench.", "known_error": "It was about 4% under the measured density in 32 chalcogenide glasses and films.", "g_per_cm3": 4.63}, "thermal_conductivity": {"method": "Calculated by the harmonic theory of Allen and Feldman, in r²SCAN+rVV10 without spin, by our plane-wave PAW DFT code. That relaxed the cell's atoms again at its volume, to 0.003 eV/Å, and found its force constants by perturbation theory, at 420 eV and Γ. They were interpolated to 4×4×4 wavevectors. The long-ranged forces of the Born charges are left out in this cell, where the filled and empty levels at that k-point, which may be a defect's, lie within 0.5 eV, and the levels there are smeared by 0.05 eV. A mode's diffusivity sums its couplings to the others by the heat flux, and we gave that sum's delta function a Gaussian's standard deviation of 0.43 meV, which is four spacings of the lower half of the modes. The modes have Bose–Einstein statistics, and the structure is frozen at every temperature. Anharmonicity, the long free paths of sound waves, any electrons' heat and a film's interfaces are left out.", "known_error": "It usually reads low, and it failed its check on changes. For about 35 chalcogenide glasses and films at room temperature, it gave a median of about 0.75 of the measured value, and 0.6 to 1.15 for eight in ten. Most bulk selenides read about 0.7, as did Ge₂Sb₂Te₅, the best-measured film, while one laboratory's films and two Te-rich glasses mostly read high. It followed the changes among bulk Ge–Ga–Se glasses, but among like tellurides it did worse than assuming none. Other temperatures are unchecked, and many such glasses soften or crystallise below 600 K.", "at_300_k_w_per_m_k": 0.171, "along_x_y_and_z_at_300_k_w_per_m_k": [0.145, 0.187, 0.183], "by_temperature_w_per_m_k": {"100 K": 0.152, "150 K": 0.163, "200 K": 0.168, "250 K": 0.17, "300 K": 0.171, "400 K": 0.173, "500 K": 0.174, "600 K": 0.174}}, "run_times": ["r²SCAN+rVV10 relaxation, perturbation theory and Allen–Feldman sums in our DFT code (100 atoms): 4,090 s on 16 vCPUs (AMD EPYC)."]}